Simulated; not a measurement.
{"formula": "BeNiPdO4", "space_group": "Imma", "property": "magnetic ordering temperature, exchange couplings and magnons", "method": {"name": "r²SCAN+U (U = 2.4 eV on Ni) fit to collinear orders' energies, with a classical Monte Carlo", "program": "The DFT code and UppASD 6.0.2", "known_error": "On oxides and fluorides with a U it was mostly too low, and came within a quarter of the measured ordering temperature for 7 of 9 in our first test but only 1 of 11 in a second, where it gave 0.1 to 2 times the measured one, and it was far too high for a ferromagnetic iodide."}, "notes": ["The couplings are from the energies of collinear orders, with the relaxed crystal held. 15 runs were made, in cells of up to 28 atoms. The k-meshes have 72 to 125 points.", "The Curie–Weiss temperature is much rougher than an ordering temperature, and can have the wrong sign where couplings compete.", "A coupling's neighbours are the number of such pairs that an atom of its first site has, on average.", "With the same couplings, quantum spins S would have mean-field and Curie–Weiss temperatures (S + 1)/S times as large as these classical ones.", "With a U the couplings and magnons may still be too strong. Classical spins order too low, which can hide that in the temperature.", "The remaining notes are on the crystal's structure and ground state.", "In our tests on oxides of divalent Mn or Ni, the gap in r²SCAN with a U was mostly too narrow, by up to 1.8 eV.", "r²SCAN+U can choose the wrong magnetic order, or give one to a crystal that really has none."], "caution": "Some of these results are doubtful; see the notes after them.", "values": {"neel_temperature_K": 19, "mean_field_temperature_K": 35, "curie_weiss_temperature_K": -6.5, "model_keeps_the_order": true, "magnon_bandwidth_meV": 18, "fastest_magnon_speed_km_per_s": 3.3, "mean_spins_with_what_they_induce_μB": {"Ni": 2.0}, "chief_couplings": [{"pair": "Ni–Ni", "distance_Å": 2.8, "neighbours": 2, "spins": "parallel", "J_meV": 3.17}, {"pair": "Ni–Ni", "distance_Å": 4.96, "neighbours": 4, "spins": "opposed", "J_meV": -0.05}, {"pair": "Ni–Ni", "distance_Å": 5.6, "neighbours": 2, "spins": "parallel", "J_meV": -0.62}, {"pair": "Ni–Ni", "distance_Å": 5.7, "neighbours": 4, "spins": "opposed", "J_meV": -0.73}, {"pair": "Ni–Ni", "distance_Å": 5.7, "neighbours": 4, "spins": "opposed", "J_meV": -0.55}, {"pair": "Ni–Ni", "distance_Å": 5.76, "neighbours": 2, "spins": "parallel", "J_meV": -0.72}]}, "structure": {"cell": {"a": 5.604, "b": 5.757, "c": 8.079}, "sites": [["Be", "4e", 0, 0.25, 0.6478], ["Ni", "4c", 0.25, 0.25, 0.25], ["Pd", "4a", 0, 0, 0], ["O", "8h", 0, 0.0067, 0.7514], ["O", "8i", 0.2488, 0.25, 0.5065]], "relaxed_in": "r²SCAN+U (U = 2.4 eV on Ni)", "starting_structure": "a calculated one from the Alexandria database"}, "ground_state": {"method": "r²SCAN+U", "program": "dft", "energy_above_hull_meV_per_atom": 101, "magnetic_order": "antiferromagnetic"}, "notes_on_the_results": {"notes": ["They are fitted to E = −Σ J e·e over pairs of unit vectors, so a positive J favours parallel spins. There are 7 couplings, out to 6.4 Å, which take in those of longer bonds. Of the couplings, 1 is too small to tell from none, and taken as none. The fit misses the energies by 0.04 meV per spin, where those energies span 12 meV per spin.", "All of one atom's couplings add up to: Ni +9.02 meV. In such a sum each counts as positive where it favours this order. In the model, parallel spins lie 5.3 meV per spin above this order, with the structure held.", "Cooled in UppASD, the model ends in a spiral or canted state, 0.01 meV per spin below this order. That gain is only 0.1% of the cooled state's energy. In that state the Ni–Ni pairs at 5.70 Å that are opposed in this order have a mean cosine of −0.92, and the Ni–Ni pairs at 5.76 Å that are parallel in this order have a mean cosine of +0.71. That is so near to this order that it counts as the same.", "The magnons are from linear spin-wave theory without anisotropy. The long waves' speed in the slowest direction couldn't be settled."]}, "run_times": {"this_property": ["r²SCAN+U single point, 13 runs (28 atoms, spin-polarised): from 7 s (72 k-points) to 14 s (75 k-points) on 16 vCPUs (AMD EPYC), summing to 2.1 min.", "r²SCAN+U single point, 2 runs (14 atoms, 5×5×5 k-mesh, spin-polarised): 9 to 10 s each on 4 vCPUs (AMD EPYC).", "UppASD, classical Heisenberg Monte Carlo temperature scan with the model's ground state and spin waves (4 spins and 36 couplings per cell, supercells of some thousands of spins): 65 s on 16 vCPUs (AMD EPYC).", "Together these used 53 vCPU-minutes."]}}